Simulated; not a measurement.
{"material": "amorphous C₅₉H₄₁ at 1.643 g/cm³", "nominal_atomic_percent": {"C": 59.0, "H": 41.0}, "how_its_cells_were_made": "Learned potentials (NEPs) cooled 6 melts of about 141 atoms (starting temperature 3800 to 4000 K) at 8.8 to 530 K/ps, at the stated density. Of several coolings of each, the amorphous one of lowest energy was annealed by the learned potential PET-MAD. The amorphous ones were 5 from NEP89. VASP, in r²SCAN+rVV10 without spin, then relaxed each glass's atoms at 0 K. Springs hindered gas molecules from forming while it was hot. The density is an input. So fast a quench leaves far more dangling bonds than a real film has, and the composition may really crystallise or unmix.", "remarks": ["Some of these results are doubtful; see the notes after them."], "cell": "Number 3 of 5. One cell's values scatter about the glass's.", "atoms_in_the_cell": {"C": 84, "H": 58}, "structure": {"method": "A learned potential's quench, last relaxed in r²SCAN+rVV10 by our DFT code.", "cubic_cell_side_angstrom": 10.256, "positions_angstrom": {"C": [[7.66, 7.78, 2.38], [4.39, 7.57, 1.47], [9.89, 2.5, 7.37], [6.31, 3.45, 3.15], [5.34, 9.71, 1.87], [4.61, 8.91, 1.02], [2.69, 8.98, 5.83], [0.38, 5.24, 3.76], [5.16, 1.28, 4.12], [2.44, 3.42, 1.02], [1.03, 3.08, 9.27], [5.24, 6.97, 2.34], [4.35, 8.9, 4.11], [3.91, 2.92, 2.94], [3.71, 9.71, 4.97], [9.81, 9.87, 10.06], [6.22, 0.19, 4.05], [1.65, 5.66, 3.65], [6.28, 7.76, 3.14], [6.04, 0.53, 1.31], [9.86, 5.14, 4.96], [6.49, 2.01, 9.68], [8.03, 1.9, 1.31], [7.21, 8.18, 7.97], [0.37, 7.19, 5.99], [2.95, 1.83, 4.87], [4.01, 0.9, 4.83], [4.76, 0.5, 7.93], [1.61, 8.51, 1.76], [8.69, 2.66, 8.11], [9.75, 2.11, 6.04], [7.72, 2.35, 0.01], [10.1, 3.0, 10.05], [10.03, 7.14, 8.98], [4.38, 9.25, 9.91], [4.43, 4.82, 1.44], [7.33, 1.91, 6.25], [5.58, 9.23, 3.3], [9.27, 2.25, 1.93], [7.09, 7.85, 9.27], [8.15, 6.47, 1.71], [2.79, 2.5, 3.65], [4.79, 1.98, 7.76], [9.94, 5.97, 6.06], [8.82, 2.83, 9.49], [5.94, 4.89, 3.39], [6.88, 7.31, 6.9], [4.88, 0.18, 9.41], [7.15, 1.08, 1.97], [0.17, 8.35, 8.19], [0.94, 6.25, 9.38], [5.21, 5.53, 2.4], [3.68, 3.7, 1.75], [3.76, 8.26, 8.98], [6.51, 7.02, 4.46], [0.04, 2.83, 1.19], [1.26, 9.43, 6.16], [3.5, 2.61, 7.88], [6.91, 7.74, 5.61], [0.56, 8.27, 6.85], [3.84, 5.54, 6.55], [9.47, 1.99, 3.3], [6.11, 2.59, 8.32], [8.85, 8.16, 3.3], [1.95, 2.06, 5.85], [5.17, 2.52, 3.43], [5.74, 0.96, 10.23], [0.65, 2.13, 5.27], [7.55, 5.78, 0.48], [0.96, 2.7, 7.93], [1.34, 3.0, 1.76], [2.3, 3.4, 9.86], [7.46, 0.64, 3.36], [6.46, 5.64, 4.46], [1.51, 2.67, 3.11], [0.46, 2.26, 3.89], [3.44, 3.35, 9.07], [6.64, 6.52, 9.75], [1.58, 9.91, 2.32], [2.18, 2.36, 7.21], [8.44, 1.49, 4.09], [0.11, 9.61, 8.86], [8.49, 1.76, 5.46], [7.4, 2.4, 7.51]], "H": [[0.71, 9.7, 5.25], [8.58, 8.63, 4.24], [9.79, 0.63, 0.16], [3.64, 6.98, 0.99], [5.56, 10.22, 7.39], [2.77, 5.58, 6.73], [7.55, 9.18, 7.72], [2.25, 5.93, 4.51], [4.0, 7.88, 4.05], [8.4, 5.38, 10.17], [2.6, 8.01, 5.36], [8.06, 10.0, 3.22], [1.28, 0.05, 6.78], [5.97, 3.68, 8.44], [3.68, 7.27, 9.4], [2.01, 8.53, 0.75], [5.67, 6.65, 10.22], [6.56, 3.41, 2.09], [0.74, 7.39, 4.99], [7.22, 8.76, 5.49], [9.54, 8.82, 2.78], [0.49, 0.22, 8.33], [8.22, 5.72, 2.5], [4.37, 3.55, 9.58], [9.2, 6.69, 1.47], [6.52, 6.31, 7.11], [4.37, 8.17, 8.08], [3.81, 0.11, 7.57], [4.17, 6.44, 6.02], [1.43, 5.79, 8.52], [4.08, 4.66, 5.96], [6.86, 5.1, 5.32], [0.88, 0.29, 1.78], [10.16, 4.86, 2.86], [7.19, 3.2, 3.73], [9.11, 4.36, 4.97], [6.47, 5.85, 8.91], [9.4, 7.26, 3.57], [7.33, 8.61, 10.01], [7.55, 8.55, 1.61], [4.36, 5.49, 7.51], [9.52, 7.46, 9.88], [0.64, 8.04, 1.71], [1.68, 6.81, 9.94], [6.99, 4.9, 0.79], [6.44, 10.14, 5.07], [0.58, 5.45, 10.03], [9.29, 6.55, 8.44], [2.24, 7.87, 2.38], [2.75, 8.56, 8.68], [4.15, 5.32, 0.53], [3.17, 8.77, 6.78], [9.38, 9.12, 0.44], [2.56, 0.12, 2.26], [9.37, 5.68, 6.92], [1.29, 9.93, 3.37], [2.15, 5.65, 2.69], [6.35, 1.75, 5.82]]}}, "density": {"method": "It's an input.", "g_per_cm3": 1.64}, "pressure": {"method": "The static pressure at that density, in r²SCAN+rVV10 by our DFT code.", "known_error": "It was within 1.5 GPa of VASP's in 19 films. It depends on the quench, and isn't a prediction of a deposited film's stress.", "gpa": 3.6}, "thermal_conductivity": {"method": "Calculated by the harmonic theory of Allen and Feldman, in r²SCAN+rVV10 without spin, by our plane-wave PAW DFT code. That relaxed the cell's atoms again at its volume, to 0.003 eV/Å, and found its force constants by perturbation theory, at 500 eV and the k-point (¼, ¼, ¼). They were interpolated to 4×4×4 wavevectors. The long-ranged forces of the Born charges are left out in this cell, where the filled and empty levels at that k-point, which may be a defect's, lie within 0.5 eV, and the levels there are smeared by 0.05 eV. A mode's diffusivity sums its couplings to the others by the heat flux, and we gave that sum's delta function a Gaussian's standard deviation of 2.5 meV, which is four spacings of the lower half of the modes. The modes have Bose–Einstein statistics, and the structure is frozen at every temperature. Anharmonicity, the long free paths of sound waves, any electrons' heat and a film's interfaces are left out.", "known_error": "It failed its check, and can read far too low. For 17 films of silicon nitride, silicon and carbon at room temperature, it gave a median 0.7 of the measured value, and 0.4 to 1.0 for eight in ten. It told them apart no better than one constant does. Hydrogenated silicon came out at a third of the measured value, and a bulk diamond-like carbon at under a tenth. Three carbon films read 0.8 to 1.5 at room temperature, and 0.4 to 0.9 at 100 K.", "at_300_k_w_per_m_k": 1.07, "along_x_y_and_z_at_300_k_w_per_m_k": [1.13, 0.553, 1.54], "by_temperature_w_per_m_k": {"100 K": 0.355, "150 K": 0.557, "200 K": 0.749, "250 K": 0.923, "300 K": 1.07, "400 K": 1.31, "500 K": 1.49, "600 K": 1.61}}, "notes_on_the_results": {"remarks": ["1 of the 6 melts ended with crystallites or stacked layers, and is left out.", "The cells together hold free molecules, which a real film might lose: 1 C2H6, 1 CH4."]}, "run_times": ["r²SCAN+rVV10 relaxation, perturbation theory and Allen–Feldman sums in our DFT code (142 atoms): 838 s on 16 vCPUs (Intel Xeon)."]}